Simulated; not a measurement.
{"fragment": "CH2CH", "formula": "C2H3", "covered_by": "CH3C*, 6 in the cell, or 6.0 a nm²", "face": "Rh(111)", "about": "Part of a network of reactions for the thermal atomic layer deposition of Rh on itself. The slab was cut from the crystal at rev-vdW-DF2's lattice (a = 3.811 Å), and is 6.6 Å thick, with its lowest 50% of atoms held. In rev-vdW-DF2's tests of this slab with Cl, CO and an adatom, a finer k-mesh than the energies' moved an energy of adsorption by up to 0.01 eV (0.6%), a wider cell (where the site was the same) by 0.04 eV (2.1%), and more held layers by 0.06 eV (3.0%), where the percentages are of those energies' mean size. The clean slab has no moment in rev-vdW-DF2, but r²SCAN+rVV10 has a magnetic state that is 3 meV an atom lower, which isn't used.", "method": "Plane-wave PAW DFT in our DFT code. rev-vdW-DF2 made the structures and vibrations, from starts that learned potentials proposed, and r²SCAN+rVV10, optB88-vdW and RPBE are single points on those structures. optB88-vdW is close kin to rev-vdW-DF2, so their agreement shows little. RPBE has no dispersion, so it binds large fragments too weakly, to the slab and to each other. A star marks what is adsorbed. Energies are electronic, with no zero-point energy unless they say so. PET-MAD ran with D3 dispersion. The slab is Rh64, with its lowest 32 atoms held, in a cell of 1.01 nm² by 22.5 Å, with a dipole correction. Its k-mesh is 2×2 shifted for structures and 3×3 shifted for energies, which are extrapolated from a Gaussian smearing of 0.2 eV. Each energy had a search for lower electronic states. rev-vdW-DF2's also tested for a magnet, and the other methods have spin only where it found one. In a bond or a structure the slab's atoms are marked (s) and the layer's (l), and z is from the slab's highest atom under the layer alone. Atoms count as bonded within 1.22 times the sum of their covalent radii plus 0.1 Å, and hollows of different stacking aren't told apart. Wavenumbers are with the slab held still, so by the reduced mass the stretch of a bond to one of its atoms is too low, by up to about half where that atom is much the lighter. The layer is held still too, so the stretch of a heavy atom's bond to one of its light atoms can be several times too low. The layer's copies are spectators, and whatever the equation names is added to them. Every structure has that same count, which stay whole on the slab but are arranged anew, and its energy is taken against the layer alone, as its own search arranged it, which needn't be the lowest way. What is added can squeeze the spectators into the rest of a small cell, which can cost more than on a wide face at this coverage. Only a metal atom that is added, bare or in a complex, may bond to spectators, and not if one of its ligands is their like. Any other bond to one counts as another species, and so as another step. Whether such a layer would form, or last at a process's temperature, isn't tested here.", "the_layer_alone_in_rev-vdW-DF2": {"copies_by_their_bonds": {"C to 3 Rh": 6}}, "known_errors": ["Against 9 binding energies of H, O and small molecules on Ru, Rh and Ir, derived from measurements, the mean absolute error was 0.33 eV (29% of the mean size) in rev-vdW-DF2, 0.49 (43%) in r²SCAN+rVV10, 0.33 (29%) in optB88-vdW and 0.29 (25%) in RPBE. In rev-vdW-DF2, all of them were too strong. RPBE's error is mostly that of NH₃ and two alkanes, which it binds too weakly or not at all. In rev-vdW-DF2, 7 differences between them of over 0.2 eV (0.61 on average) were 25% off, and 100% had the right sign. So rev-vdW-DF2 missed our pass mark (0.2 eV and 25%, with differences under 50% off and 85% right in sign). Trends between faces are barely tested. No measured case had a halogen, a precursor or a large ligand, or was on Mo or a compound.", "That check is of clean faces. Among spectators only two values were checked, water's binding among O on Ru and CO's barrier to burning among O on Rh (with 0.44 of a layer, against the measured 0.5), and the mean absolute error was 0.18 eV (20% of the mean size) in rev-vdW-DF2, 0.33 (37%) in r²SCAN+rVV10, 0.18 (21%) in optB88-vdW and 0.27 (30%) in RPBE. These are too few for a pass.", "A lower arrangement may exist. A fragment that is no step's reactant has seldom had such a start.", "Of 161 random states and tops on covered faces, a search twice as long from another seed found one lower by over 0.1 eV for 29 (18%), by 1.12 eV at most, and only a higher one for 25. It found one for 1 of the 2 that had none.", "In 14 random cases with no spin in the narrower cells, VASP's r²SCAN+rVV10 gave the saddles' heights over their two ends within 0.008 eV of this program's on average (1.0% of their mean size), and 0.04 eV at worst."], "search": "The learned potential PET-MAD relaxed 56 starts, and then 32 changes to the lowest. Some were set aside, as a spectator broke up (1 start); it broke up (1 start). Another learned potential relaxed the lowest again. DFT relaxed 5 of the proposed structures.", "reaction": "2 CH4(g) → CH2CH* + 2.5 H2(g)", "its_energy_eV": {"covered": {"rev-vdW-DF2": 1.85, "r²SCAN+rVV10": 1.95, "optB88-vdW": 1.88, "RPBE": 3.03, "range": "1.18 eV, 54% of their mean size (0.10 eV without RPBE)", "signs": "agree"}, "clean": {"rev-vdW-DF2": 1.54, "r²SCAN+rVV10": 1.58, "optB88-vdW": 1.63, "RPBE": 2.41}}, "rise_from_the_clean_face_eV": {"rev-vdW-DF2": 0.31, "r²SCAN+rVV10": 0.37, "optB88-vdW": 0.26, "RPBE": 0.62, "range": "0.36 eV, 92% of their mean size (0.11 eV without RPBE)", "signs": "agree"}, "in_rev-vdW-DF2": {"bonded": "C to 2 Rh; C to 1 Rh", "bonded_on_the_clean_face": "C to 3 Rh; H to 1 Rh; C to 1 Rh", "bonds_to_the_slab_Å": {"C1–Rh(s)": [2.05, 2.06], "C3–Rh(s)": [2.1]}, "own_bonds_Å": {"C1–H2": 1.1, "C1–C3": 1.47, "C3–H4": 1.1, "C3–H5": 1.1}, "bader_charge_e": -0.27, "bader_charges_e": {"C1": -0.2, "H2": 0.02, "C3": -0.1, "H4": 0.0, "H5": 0.01}, "work_function_eV": {"the_layer_alone": 3.76, "with_it": 3.69}, "wavenumbers_cm-1": "216 236 409 477 558 600 731 879 988 1043 1082 1373 2920 2927 2977", "to_the_nearest_spectators_Å": ["H2–H(l) 2.13", "H5–H(l) 2.13", "H4–H(l) 2.38"], "structure_Å": "C1 0.00 0.00 1.57; H2 0.02 0.77 2.36; C3 -0.14 -1.42 1.90; H4 -1.10 -1.70 2.38; H5 0.71 -1.90 2.41; Rh(s) -1.26 0.36 -0.01; Rh(s) 1.40 0.31 0.09; Rh(s) -0.03 -1.97 -0.12; H(l) 1.38 2.28 2.99; H(l) 2.11 -3.26 3.25; H(l) -2.98 -2.96 3.11"}, "run_times": ["a search for a fragment's layers with the learned potential PET-MAD (124 atoms): 2,012 s on 16 vCPUs (AMD EPYC).", "anneals by molecular dynamics, and relaxations with a learned potential, and not DFT (94 atoms): 91 s on one shared H100.", "relaxations with a learned potential, and not DFT, 2 runs (94 to 99 atoms): 1 s each on one shared H100.", "rev-vdW-DF2 relaxation of a slab in our DFT code, 9 runs (94 to 99 atoms): 40 to 250 s each on 16 vCPUs (AMD EPYC, Intel Xeon).", "rev-vdW-DF2 single point on a slab in our DFT code, with a search for lower electronic states, 3 runs (94 to 99 atoms): 53 to 390 s each on 16 vCPUs (AMD EPYC, Intel Xeon).", "a search for a fragment's poses with the learned potential PET-MAD (69 atoms): 89 s on 16 vCPUs (AMD EPYC).", "a search for a fragment's poses among spectators with the learned potential PET-MAD (99 atoms): 328 s on 16 vCPUs (AMD EPYC).", "r²SCAN+rVV10 single point on a slab in our DFT code, with a search for lower electronic states, 2 runs (94 to 99 atoms): 163 to 220 s each on 16 vCPUs (AMD EPYC, Intel Xeon).", "optB88-vdW single point on a slab in our DFT code, with a search for lower electronic states, 2 runs (94 to 99 atoms): 43 to 54 s each on 16 vCPUs (AMD EPYC).", "RPBE single point on a slab in our DFT code, with a search for lower electronic states, 2 runs (94 to 99 atoms): 45 to 48 s each on 16 vCPUs (AMD EPYC, Intel Xeon).", "rev-vdW-DF2 force constants of an adsorbate by finite differences in our DFT code (99 atoms): 984 s on 16 vCPUs (Intel Xeon)."]}